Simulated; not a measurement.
{"formula": "GeF2", "space_group": "P2_12_12_1", "property": "relaxed structure and formation energy", "method": {"name": "r²SCAN+rVV10", "program": "dft", "known_error": "On crystals of molecules or chains in our tests, it missed measured formation enthalpies by 0.07 eV per atom and volumes by 3% on average; but in 131 F-rich crystals, r²SCAN+rVV10, mostly without a U, made every volume smaller than the measured one, by 6% on average. Its competing phases and elements may have used any of our builds. Put on one zero, their energies agreed within 0.13 meV per atom in nine of ten, but about one magnetic run in fifty ended in another state."}, "notes": ["A learned potential took the relaxation's first steps, and DFT finished it. No distortion of lower symmetry was looked for, except any that an order of spins or orbitals brings, so the crystal may be unstable against one.", "The hull is built from a list of measured and predicted phases of these elements, in the same method. Most of those were relaxed by a learned potential and then loosely by DFT, which in a few left the potential's cell as it was.", "A label such as F1 counts that element's sites, in the structure's order.", "The formation energy is relative to diamond Ge and F₂ molecules.", "The gap of a halide in r²SCAN+rVV10 is typically 25 to 35% too narrow, by our tests."], "values": {"formation_energy_eV_per_atom": -2.202, "energy_above_hull_meV_per_atom": 21, "cohesive_energy_eV_per_atom": 4.15, "band_gap_eV": 4.43, "gap_is_direct": false, "least_direct_gap_eV": 4.74, "density_g_per_cm3": 4.02, "volume_Å3_per_atom": 15.25, "magnetic_order": "none", "dimensions_of_bonding": 1, "is_polar": false, "nearest_neighbours_Å": {"Ge–F": 1.83}, "neighbours": {"Ge": "4 F (3 at 1.83 to 2.11 and 1 at 2.42 Å) [GeF₄, all to one side, with angles of 81 to 160°]", "F1": "2 Ge at 1.83 and 2.42 Å (134° apart)", "F2": "2 Ge at 1.89 and 2.11 Å (156° apart)"}, "shortest_distances_of_other_pairs_Å": {"Ge–Ge": 3.91}, "lowest_mixture_of_other_formulas": [{"formula": "Ge3F8", "space_group": "P2_1/c", "share_of_atoms": 0.917, "formation_energy_eV_per_atom": -2.425, "structure_is_from": "the Materials Project"}, {"formula": "Ge", "share_of_atoms": 0.083}], "energy_above_that_mixture_meV_per_atom": 21}, "measured": ["Measured at an unlisted temperature: a = 4.682 Å, b = 5.158 Å and c = 8.312 Å (Journal of the Chemical Society A: Inorganic, Physical, Theoretical, page 30, 1966; COD 1528938). The relaxed volume is 8.8% smaller. In the measured cell, the relaxed fractional coordinates put every atom within 0.10 Å of its measured place.", "Measured: cohesive energy 4.19 eV per atom (heats of formation).", "Measured: density 3.64 g/cm³ (orthorhombic, 298 K).", "Measured: formation enthalpy -157.3 kcal/mol (single crystal, 298 K, fluorine bomb calorimetry).", "Measured: formation enthalpy -157.35 kcal/mol (298 K).", "Measured: volume 16.73 Å³/atom (diffraction)."], "structure": {"cell": {"a": 4.458, "b": 5.118, "c": 8.02}, "sites": [["Ge", "4a", 0.2479, 0.0052, 0.1271], ["F", "4a", 0.0399, 0.5886, 0.5275], ["F", "4a", 0.0691, 0.2337, 0.2841]], "relaxed_in": "r²SCAN+rVV10", "before_relaxation": {"source": "a measured one from the Crystallography Open Database", "space_group": "P2_12_12_1", "cell": {"a": 4.682, "b": 5.158, "c": 8.312}, "sites": [["Ge", "4a", 0.234, 0.0083, 0.1311], ["F", "4a", 0.029, 0.583, 0.518], ["F", "4a", 0.067, 0.246, 0.279]]}}, "notes_on_the_results": {"notes": ["Its volume ends 9% smaller than in the measured structure from which it began. The calculation leaves out thermal and zero-point expansion.", "Through its 4 F, Ge shares corners with 4 Ge (Ge–F–Ge 134 to 156°).", "The strongest bonds, judged by their lengths, form chains, and the shortest contact between those is Ge–F at 2.42 Å.", "Another structure of this formula, one built by analogy with a form of SnF₂, in space group P4_12_12, whose strongest bonds, judged by their lengths, form a three-dimensional network, lies 2 meV per atom above the crystal, which counts as a tie, and its volume is about 2% larger.", "No moments survive from a start with parallel spins.", "The band gap is indirect, from Γ to a point near k = (0, 0.37, 0). The least direct gap lies at a point near k = (0, 0.26, 0). Here k is in the reciprocal axes of the conventional cell."]}, "run_times": {"relaxation_and_ground_state": ["r²SCAN+rVV10 single point (12 atoms, 48 k-points, spin-polarised): 14 s on 4 vCPUs (AMD EPYC).", "r²SCAN+rVV10 relaxation (12 atoms, 48 k-points, 11 steps): 35 s on 4 vCPUs (Intel Xeon).", "r²SCAN+rVV10 relaxation (12 atoms, 224 k-points, 2 steps): 9 s on 16 vCPUs (AMD EPYC).", "r²SCAN+rVV10 single point with band energies (12 atoms, 48 k-points, bands at 88 k-points): 8 s on 16 vCPUs (AMD EPYC).", "r²SCAN+rVV10 single point with band energies (12 atoms, 48 k-points, bands at 34 k-points): 23 s on 4 vCPUs (Intel Xeon).", "Together these used 9.3 vCPU-minutes."]}}